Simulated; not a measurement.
{"formula": "La2Co2Br", "space_group": "P-6m2", "property": "orbital make-up of the electronic states", "method": {"name": "r²SCAN, with Löwdin's projections of the states", "program": "our DFT code", "known_error": "In our tests on 61 crystals, our DFT code and VASP agreed within 0.05 eV on a centre and 1 point on a share nine times in ten, but another choice of orbitals often changes a share by 10 to 60% of itself, and typically moves a centre by 0.1 eV, or by 0.3 for an early metal's d and 0.7 for a metal's p."}, "notes": ["Our DFT code projects the states on free atoms' orbitals, made orthogonal by Löwdin's method, and our own script averages over energy, so counts and shares are approximate.", "A shell's centre is the mean energy of the middle 80% of its filled states, over all its element's atoms, and its marks are the means around their 10% and 90% points. Its count includes its share of the bonds, so a formally empty shell has one too.", "Energies are from the Fermi level, and states are counted down to −12 eV, or −17 for La 5d and Br 4p. A shell may have gaps between its marks, so its centre is a mean and needn't be a level. Weight in a distant band can pull a mark far out, and the centre too.", "Densities of states are of both spins, and are converged to about 5%, except beside narrow peaks and in dips. Those at the Fermi level are averaged over about 0.1 eV, so beside a steep edge they take in its tail.", "The rest of the states lies in shells that aren't named, such as most elements' outer s, or in no orbital, as between the atoms. Most metals' empty p shells aren't projected on, so their neighbours' counts and shares take in part of that weight.", "The d shell of La is wide enough to take in part of the neighbours' states, so its weight in the filled states and at the Fermi level can be too high.", "The f shell of La is empty in the free atom, so its count is mixed in from other states, and its weight in the filled states and at the Fermi level depends much on the projection.", "These states are calculated without spin–orbit coupling, which would split Br 4p.", "The remaining notes are on the crystal's structure and ground state.", "r²SCAN can give a metal moments that are too large, or that the real one lacks, and can choose the wrong order."], "caution": "The crystal's structure or ground state is in some doubt; see the notes after the results.", "values": {"filled_shells": {"La 5d": {"electrons_per_atom": 2.2, "centre_eV": -2.23, "lower_mark_eV": -5.4, "upper_mark_eV": -0.4}, "La 4f": {"electrons_per_atom": 0.2, "centre_eV": -2.03, "lower_mark_eV": -4.7, "upper_mark_eV": -0.4}, "Co 3d": {"electrons_per_atom": 7.7, "centre_eV": -2.62, "lower_mark_eV": -4.0, "upper_mark_eV": -1.2}, "Br 4p": {"electrons_per_atom": 5.4, "centre_eV": -5.89, "lower_mark_eV": -6.5, "upper_mark_eV": -5.0}}, "states_at_the_fermi_level_per_eV_per_atom": 0.58, "mean_states_per_eV_per_atom_in_ranges_from_the_fermi_level": {"−1.5 to 0 eV": 0.63, "−0.3 to 0 eV": 0.39, "0 to 0.3 eV": 1.09, "0 to 1.5 eV": 1.3}, "shares_at_the_fermi_level_percent": {"La 5d": 47, "Co 3d": 40, "La 4f": 4, "Br 4p": 1, "the rest": 8}, "states_at_the_fermi_level_per_eV_per_atom_of_its_element": {"La 5d": 0.68, "La 4f": 0.06, "Co 3d": 0.58, "Br 4p": 0.022}}, "structure": {"cell": {"a": 4.068, "c": 8.678}, "sites": [["La", "2g", 0, 0, 0.2219], ["Co", "1c", "1/3", "2/3", 0], ["Co", "1e", "2/3", "1/3", 0], ["Br", "1d", "1/3", "2/3", 0.5]], "relaxed_in": "r²SCAN", "starting_structure": "a calculated one, made by putting other elements into a structure from the Materials Project or the Crystallography Open Database and relaxing it with the learned potential PET-OMat"}, "ground_state": {"method": "r²SCAN", "program": "our DFT code", "energy_above_hull_meV_per_atom": 0, "magnetic_order": "ferromagnetic", "kind_of_order_is_decided_in_this_method": false}, "notes_on_the_results": {"notes": ["Within 1.5 eV of the Fermi level the density of states, per eV and atom and averaged over about 0.1 eV, is highest (1.96) at +1.05 eV. Within 1.5 eV of the Fermi level it is lowest (0.36) at −0.25 eV.", "The remaining notes are on the crystal's structure and ground state.", "The magnetic order is undecided, since the lowest states are too close to rank with confidence."]}, "run_times": {"this_property": ["Our DFT code, r²SCAN single point with density of states (5 atoms, 400 k-points, 2,888-point k-mesh for the density of states, spin-polarised): 3.1 min on 16 vCPUs (Intel Xeon)."]}}